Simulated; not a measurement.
{"formula": "Tl3SiTe3", "space_group": "P-1", "property": "Bader charges", "method": {"name": "r²SCAN+rVV10, with Bader's analysis of the density", "program": "our DFT code", "known_error": "In our tests on over 100 crystals, our DFT code's and VASP's mean charges of an element differed by 0.01 e in the median, and by about 0.3 e at most, in perchlorates, where our DFT code's match a calculation with all the electrons."}, "notes": ["A Bader charge is not an oxidation state: in a salt it's usually smaller, and in an alloy it also counts how the atoms share the space.", "Our own script averages the atoms' charges, and gives any maximum of the density on a bond between two like atoms of a non-metal or metalloid to those atoms.", "The values leave out spin–orbit coupling.", "The remaining notes are on the crystal's structure and ground state.", "Without spin–orbit coupling, a narrow gap in r²SCAN+rVV10 of a compound of Sb, Te, Hg or Tl can be too wide as well as too narrow.", "With spin–orbit coupling a gap in r²SCAN+rVV10 is usually too narrow, so it needn't be nearer the real one than the gap without."], "caution": "The crystal's structure or ground state is in some doubt; see the notes after the results.", "values": {"mean_charges_e": {"Tl": 0.44, "Si": 0.71, "Te": -0.68}, "mean_basin_volumes_Å3": {"Tl": 31.8, "Si": 15.5, "Te": 40.8}}, "structure": {"cell": {"a": 9.419, "b": 9.668, "c": 10.489, "alpha": 89.21, "beta": 83.99, "gamma": 79.21}, "sites": [["Tl", "2i", 0.0121, 0.3829, 0.358], ["Tl", "2i", 0.1429, 0.2198, 0.9156], ["Tl", "2i", 0.1797, 0.7124, 0.2364], ["Tl", "2i", 0.3064, 0.8516, 0.8408], ["Tl", "2i", 0.4039, 0.038, 0.3554], ["Tl", "2i", 0.4037, 0.4344, 0.6533], ["Si", "2i", 0.0759, 0.9816, 0.5823], ["Si", "2i", 0.4118, 0.4287, 0.0125], ["Te", "2i", 0.0786, 0.0693, 0.2189], ["Te", "2i", 0.1846, 0.2001, 0.5941], ["Te", "2i", 0.1897, 0.5581, 0.9177], ["Te", "2i", 0.2777, 0.7738, 0.5245], ["Te", "2i", 0.37, 0.3798, 0.248], ["Te", "2i", 0.4947, 0.7973, 0.1081]], "relaxed_in": "r²SCAN+rVV10", "starting_structure": "a calculated one from the Materials Project"}, "ground_state": {"method": "r²SCAN+rVV10", "program": "our DFT code", "energy_above_hull_meV_per_atom": 0, "magnetic_order": "none"}, "notes_on_the_results": {"notes": ["The remaining notes are on the crystal's structure and ground state.", "The ground state's band edges weren't searched for again with spin–orbit coupling, so its gap with that may be too wide."]}, "run_times": {"this_property": ["Our DFT code, r²SCAN+rVV10 single point with Bader charges (28 atoms, 48 k-points): 57 s on 16 vCPUs (Intel Xeon)."]}}